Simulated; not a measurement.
{"series": "A molecule breaks one of a surface atom's bonds (the etchant: HF; the surface: amorphous SiO₂ with 4.1 Si–CH₃ per nm²; the site: 1; the bond: to CH₃; the atom's end groups: (CH₃); the atom's bonds to the solid: 3)", "what_changes": "the proton's relay", "about": "These values are gathered from the members' own records, and the series may have further members that aren't given here. A pair of members is compared in the methods that have both. The methods disagree on it if two put it in opposite orders, each by more than any stated margin, and it's otherwise too close to tell if one is within that margin. Signs are counted likewise. A percentage is null where the mean size is within the margin. Agreement between methods doesn't show that they're right.", "quantities": [{"quantity": "the barrier from the lowest earlier minimum on the surface to the saddle, in eV", "methods_and_checks": ["Plane-wave PAW DFT on slabs in the DFT code, with no zero-point terms. A learned potential proposed the structures, r²SCAN+rVV10 converged them, and any other method is a single point on those. Where 17 saddles from the same search were set against experiments, mostly for small molecules on silicon and metals, r²SCAN+rVV10's energy from the gas was off by 0.38 eV on average (70% of their mean size), and too low in 16. Against seven measured activation energies of eliminations from silanes, halodisilanes and germanes in the gas, r²SCAN+rVV10 with zero-point terms was off by 0.18 eV on average (8%), and missed our mark on the changes between like reactions (0.28 eV off, or about 100% of their mean size). On those molecules ωB97M-V (7%) and CCSD(T) (5%) met our marks. The highest step of one atom's removal didn't predict the measured activation energies of eight whole etches of Si and SiO₂, and missed our mark. Three of those, all by halogens or their atoms, had a stage for which no path to a stable product was found, and the other five were off by 0.8 eV on average (about 80%). RPBE has no dispersion term, so can put a state that dispersion binds, as it does a large adsorbed molecule, far too high. The methods' agreement is therefore also counted without it. A value “on a cluster” is a hybrid's on the slab, corrected to the named method on a cluster that is cut from it, and so isn't independent of that hybrid's."], "members": [{"member": "H₂O", "note": "Its own record lists a doubt. It counts from an adsorbed form off the path, in which one gas lies 5.7 Å from the nearest of the surface's reacting atoms, and 0.18 eV of it in r²SCAN+rVV10 is only the rise from there to the path's start. Its layer is crowded, and the value includes that strain or its relief. A proton is held on the way by the surface's own O, so the surface helps this path as a base or a relay would. ", "r²SCAN+rVV10": 2.05, "CCSD(T) on a cluster": 2.41, "HSE06-D3(BJ)": 2.27, "rev-vdW-DF2": 2.1, "RPBE": 2.21, "ωB97M-V": 2.28}, {"member": "none", "note": "Its own record lists a doubt. Its layer is crowded, and the value includes that strain or its relief.", "r²SCAN+rVV10": 1.76, "CCSD(T) on a cluster": 2.06, "HSE06-D3(BJ)": 1.91, "rev-vdW-DF2": 1.77, "RPBE": 1.9, "ωB97M-V": 1.93}], "agreement": {"margin": 0.03, "all methods but CCSD(T) on a cluster and RPBE": {"on_each_member's_sign": {"agree": 2, "disagree": 0}, "on_each_pair's_order": {"agree": 1, "disagree": 0}}, "all methods": {"on_each_member's_sign": {"agree": 2, "disagree": 0}, "on_each_pair's_order": {"agree": 1, "disagree": 0}}, "HSE06-D3(BJ) against r²SCAN+rVV10": {"on_each_member's_sign": {"agree": 2, "disagree": 0}, "on_each_pair's_order": {"agree": 1, "disagree": 0}, "mean_difference": 0.185, "mean_absolute_difference_as_percent_of_the_mean_size": 9.7, "mean_absolute_difference_in_changes_between_members_as_percent_of_their_mean_size": 24.1}, "rev-vdW-DF2 against r²SCAN+rVV10": {"on_each_member's_sign": {"agree": 2, "disagree": 0}, "on_each_pair's_order": {"agree": 1, "disagree": 0}, "mean_difference": 0.03, "mean_absolute_difference_as_percent_of_the_mean_size": 1.6, "mean_absolute_difference_in_changes_between_members_as_percent_of_their_mean_size": 13.8}, "ωB97M-V against r²SCAN+rVV10": {"on_each_member's_sign": {"agree": 2, "disagree": 0}, "on_each_pair's_order": {"agree": 1, "disagree": 0}, "mean_difference": 0.2, "mean_absolute_difference_as_percent_of_the_mean_size": 10.5, "mean_absolute_difference_in_changes_between_members_as_percent_of_their_mean_size": 20.7}, "CCSD(T) on a cluster against r²SCAN+rVV10": {"on_each_member's_sign": {"agree": 2, "disagree": 0}, "on_each_pair's_order": {"agree": 1, "disagree": 0}, "mean_difference": 0.33, "mean_absolute_difference_as_percent_of_the_mean_size": 17.3, "mean_absolute_difference_in_changes_between_members_as_percent_of_their_mean_size": 20.7}, "RPBE against r²SCAN+rVV10": {"on_each_member's_sign": {"agree": 2, "disagree": 0}, "on_each_pair's_order": {"agree": 1, "disagree": 0}, "mean_difference": 0.15, "mean_absolute_difference_as_percent_of_the_mean_size": 7.9, "mean_absolute_difference_in_changes_between_members_as_percent_of_their_mean_size": 6.9}}}, {"quantity": "the largest rise on the whole way from the reactants to the products, any desorption included, in eV", "methods_and_checks": ["Plane-wave PAW DFT on slabs in the DFT code, with no zero-point terms. A learned potential proposed the structures, r²SCAN+rVV10 converged them, and any other method is a single point on those. Where 17 saddles from the same search were set against experiments, mostly for small molecules on silicon and metals, r²SCAN+rVV10's energy from the gas was off by 0.38 eV on average (70% of their mean size), and too low in 16. Against seven measured activation energies of eliminations from silanes, halodisilanes and germanes in the gas, r²SCAN+rVV10 with zero-point terms was off by 0.18 eV on average (8%), and missed our mark on the changes between like reactions (0.28 eV off, or about 100% of their mean size). On those molecules ωB97M-V (7%) and CCSD(T) (5%) met our marks. The highest step of one atom's removal didn't predict the measured activation energies of eight whole etches of Si and SiO₂, and missed our mark. Three of those, all by halogens or their atoms, had a stage for which no path to a stable product was found, and the other five were off by 0.8 eV on average (about 80%). RPBE has no dispersion term, so can put a state that dispersion binds, as it does a large adsorbed molecule, far too high. The methods' agreement is therefore also counted without it. A value “on a cluster” is a hybrid's on the slab, corrected to the named method on a cluster that is cut from it, and so isn't independent of that hybrid's."], "members": [{"member": "H₂O", "note": "Its own record lists a doubt. It counts from an adsorbed form off the path, in which one gas lies 5.7 Å from the nearest of the surface's reacting atoms, and 0.18 eV of it in r²SCAN+rVV10 is only the rise from there to the path's start. Its layer is crowded, and the value includes that strain or its relief. A proton is held on the way by the surface's own O, so the surface helps this path as a base or a relay would. ", "r²SCAN+rVV10": 2.05, "CCSD(T) on a cluster": 2.41, "HSE06-D3(BJ)": 2.27, "rev-vdW-DF2": 2.1, "RPBE": 2.21, "ωB97M-V": 2.28}, {"member": "none", "note": "Its own record lists a doubt. Its layer is crowded, and the value includes that strain or its relief.", "r²SCAN+rVV10": 1.76, "CCSD(T) on a cluster": 2.06, "HSE06-D3(BJ)": 1.91, "rev-vdW-DF2": 1.77, "RPBE": 1.9, "ωB97M-V": 1.93}], "agreement": {"margin": 0.03, "all methods but CCSD(T) on a cluster and RPBE": {"on_each_member's_sign": {"agree": 2, "disagree": 0}, "on_each_pair's_order": {"agree": 1, "disagree": 0}}, "all methods": {"on_each_member's_sign": {"agree": 2, "disagree": 0}, "on_each_pair's_order": {"agree": 1, "disagree": 0}}, "HSE06-D3(BJ) against r²SCAN+rVV10": {"on_each_member's_sign": {"agree": 2, "disagree": 0}, "on_each_pair's_order": {"agree": 1, "disagree": 0}, "mean_difference": 0.185, "mean_absolute_difference_as_percent_of_the_mean_size": 9.7, "mean_absolute_difference_in_changes_between_members_as_percent_of_their_mean_size": 24.1}, "rev-vdW-DF2 against r²SCAN+rVV10": {"on_each_member's_sign": {"agree": 2, "disagree": 0}, "on_each_pair's_order": {"agree": 1, "disagree": 0}, "mean_difference": 0.03, "mean_absolute_difference_as_percent_of_the_mean_size": 1.6, "mean_absolute_difference_in_changes_between_members_as_percent_of_their_mean_size": 13.8}, "ωB97M-V against r²SCAN+rVV10": {"on_each_member's_sign": {"agree": 2, "disagree": 0}, "on_each_pair's_order": {"agree": 1, "disagree": 0}, "mean_difference": 0.2, "mean_absolute_difference_as_percent_of_the_mean_size": 10.5, "mean_absolute_difference_in_changes_between_members_as_percent_of_their_mean_size": 20.7}, "CCSD(T) on a cluster against r²SCAN+rVV10": {"on_each_member's_sign": {"agree": 2, "disagree": 0}, "on_each_pair's_order": {"agree": 1, "disagree": 0}, "mean_difference": 0.33, "mean_absolute_difference_as_percent_of_the_mean_size": 17.3, "mean_absolute_difference_in_changes_between_members_as_percent_of_their_mean_size": 20.7}, "RPBE against r²SCAN+rVV10": {"on_each_member's_sign": {"agree": 2, "disagree": 0}, "on_each_pair's_order": {"agree": 1, "disagree": 0}, "mean_difference": 0.15, "mean_absolute_difference_as_percent_of_the_mean_size": 7.9, "mean_absolute_difference_in_changes_between_members_as_percent_of_their_mean_size": 6.9}}}, {"quantity": "the saddle's energy from the gas, in eV", "methods_and_checks": ["Plane-wave PAW DFT on slabs in the DFT code, with no zero-point terms. A learned potential proposed the structures, r²SCAN+rVV10 converged them, and any other method is a single point on those. Where 17 saddles from the same search were set against experiments, mostly for small molecules on silicon and metals, r²SCAN+rVV10's energy from the gas was off by 0.38 eV on average (70% of their mean size), and too low in 16. Against seven measured activation energies of eliminations from silanes, halodisilanes and germanes in the gas, r²SCAN+rVV10 with zero-point terms was off by 0.18 eV on average (8%), and missed our mark on the changes between like reactions (0.28 eV off, or about 100% of their mean size). On those molecules ωB97M-V (7%) and CCSD(T) (5%) met our marks. The highest step of one atom's removal didn't predict the measured activation energies of eight whole etches of Si and SiO₂, and missed our mark. Three of those, all by halogens or their atoms, had a stage for which no path to a stable product was found, and the other five were off by 0.8 eV on average (about 80%). RPBE has no dispersion term, so can put a state that dispersion binds, as it does a large adsorbed molecule, far too high. The methods' agreement is therefore also counted without it. A value “on a cluster” is a hybrid's on the slab, corrected to the named method on a cluster that is cut from it, and so isn't independent of that hybrid's."], "members": [{"member": "H₂O", "note": "Its own record lists a doubt. Its layer is crowded, and the value includes that strain or its relief. A proton is held on the way by the surface's own O, so the surface helps this path as a base or a relay would. ", "r²SCAN+rVV10": 0.92, "CCSD(T) on a cluster": 1.39, "HSE06-D3(BJ)": 1.2, "rev-vdW-DF2": 1.05, "RPBE": 1.79, "ωB97M-V": 1.23}, {"member": "none", "note": "Its own record lists a doubt. Its layer is crowded, and the value includes that strain or its relief.", "r²SCAN+rVV10": 1.32, "CCSD(T) on a cluster": 1.67, "HSE06-D3(BJ)": 1.51, "rev-vdW-DF2": 1.37, "RPBE": 1.72, "ωB97M-V": 1.53}], "agreement": {"margin": 0.03, "all methods but CCSD(T) on a cluster and RPBE": {"on_each_member's_sign": {"agree": 2, "disagree": 0}, "on_each_pair's_order": {"agree": 1, "disagree": 0}}, "all methods": {"on_each_member's_sign": {"agree": 2, "disagree": 0}, "on_each_pair's_order": {"agree": 0, "disagree": 1}}, "HSE06-D3(BJ) against r²SCAN+rVV10": {"on_each_member's_sign": {"agree": 2, "disagree": 0}, "on_each_pair's_order": {"agree": 1, "disagree": 0}, "mean_difference": 0.235, "mean_absolute_difference_as_percent_of_the_mean_size": 21.0, "mean_absolute_difference_in_changes_between_members_as_percent_of_their_mean_size": 22.5}, "rev-vdW-DF2 against r²SCAN+rVV10": {"on_each_member's_sign": {"agree": 2, "disagree": 0}, "on_each_pair's_order": {"agree": 1, "disagree": 0}, "mean_difference": 0.09, "mean_absolute_difference_as_percent_of_the_mean_size": 8.0, "mean_absolute_difference_in_changes_between_members_as_percent_of_their_mean_size": 20.0}, "ωB97M-V against r²SCAN+rVV10": {"on_each_member's_sign": {"agree": 2, "disagree": 0}, "on_each_pair's_order": {"agree": 1, "disagree": 0}, "mean_difference": 0.26, "mean_absolute_difference_as_percent_of_the_mean_size": 23.2, "mean_absolute_difference_in_changes_between_members_as_percent_of_their_mean_size": 25.0}, "CCSD(T) on a cluster against r²SCAN+rVV10": {"on_each_member's_sign": {"agree": 2, "disagree": 0}, "on_each_pair's_order": {"agree": 1, "disagree": 0}, "mean_difference": 0.41, "mean_absolute_difference_as_percent_of_the_mean_size": 36.6, "mean_absolute_difference_in_changes_between_members_as_percent_of_their_mean_size": 30.0}, "RPBE against r²SCAN+rVV10": {"on_each_member's_sign": {"agree": 2, "disagree": 0}, "on_each_pair's_order": {"agree": 0, "disagree": 1}, "mean_difference": 0.635, "mean_absolute_difference_as_percent_of_the_mean_size": 56.7, "mean_absolute_difference_in_changes_between_members_as_percent_of_their_mean_size": 117.5}}}, {"quantity": "the adsorption energy, in eV", "methods_and_checks": ["Plane-wave PAW DFT on slabs in the DFT code, with no zero-point terms. A learned potential proposed the structures, r²SCAN+rVV10 converged them, and any other method is a single point on those. Where 17 saddles from the same search were set against experiments, mostly for small molecules on silicon and metals, r²SCAN+rVV10's energy from the gas was off by 0.38 eV on average (70% of their mean size), and too low in 16. Against seven measured activation energies of eliminations from silanes, halodisilanes and germanes in the gas, r²SCAN+rVV10 with zero-point terms was off by 0.18 eV on average (8%), and missed our mark on the changes between like reactions (0.28 eV off, or about 100% of their mean size). On those molecules ωB97M-V (7%) and CCSD(T) (5%) met our marks. The highest step of one atom's removal didn't predict the measured activation energies of eight whole etches of Si and SiO₂, and missed our mark. Three of those, all by halogens or their atoms, had a stage for which no path to a stable product was found, and the other five were off by 0.8 eV on average (about 80%). RPBE has no dispersion term, so can put a state that dispersion binds, as it does a large adsorbed molecule, far too high. The methods' agreement is therefore also counted without it. A value “on a cluster” is a hybrid's on the slab, corrected to the named method on a cluster that is cut from it, and so isn't independent of that hybrid's."], "members": [{"member": "H₂O", "note": "Its own record lists a doubt. Its layer is crowded, and the value includes that strain or its relief.", "r²SCAN+rVV10": -1.12, "CCSD(T) on a cluster": -1.02, "HSE06-D3(BJ)": -1.06, "rev-vdW-DF2": -1.05, "RPBE": -0.42, "ωB97M-V": -1.05}, {"member": "none", "note": "Its own record lists a doubt. Its layer is crowded, and the value includes that strain or its relief.", "r²SCAN+rVV10": -0.44, "CCSD(T) on a cluster": -0.39, "HSE06-D3(BJ)": -0.4, "rev-vdW-DF2": -0.41, "RPBE": -0.19, "ωB97M-V": -0.4}], "agreement": {"margin": 0.03, "all methods but CCSD(T) on a cluster and RPBE": {"on_each_member's_sign": {"agree": 2, "disagree": 0}, "on_each_pair's_order": {"agree": 1, "disagree": 0}}, "all methods": {"on_each_member's_sign": {"agree": 2, "disagree": 0}, "on_each_pair's_order": {"agree": 1, "disagree": 0}}, "HSE06-D3(BJ) against r²SCAN+rVV10": {"on_each_member's_sign": {"agree": 2, "disagree": 0}, "on_each_pair's_order": {"agree": 1, "disagree": 0}, "mean_difference": 0.05, "mean_absolute_difference_as_percent_of_the_mean_size": 6.4, "mean_absolute_difference_in_changes_between_members_as_percent_of_their_mean_size": 2.9}, "rev-vdW-DF2 against r²SCAN+rVV10": {"on_each_member's_sign": {"agree": 2, "disagree": 0}, "on_each_pair's_order": {"agree": 1, "disagree": 0}, "mean_difference": 0.05, "mean_absolute_difference_as_percent_of_the_mean_size": 6.4, "mean_absolute_difference_in_changes_between_members_as_percent_of_their_mean_size": 5.9}, "ωB97M-V against r²SCAN+rVV10": {"on_each_member's_sign": {"agree": 2, "disagree": 0}, "on_each_pair's_order": {"agree": 1, "disagree": 0}, "mean_difference": 0.055, "mean_absolute_difference_as_percent_of_the_mean_size": 7.1, "mean_absolute_difference_in_changes_between_members_as_percent_of_their_mean_size": 4.4}, "CCSD(T) on a cluster against r²SCAN+rVV10": {"on_each_member's_sign": {"agree": 2, "disagree": 0}, "on_each_pair's_order": {"agree": 1, "disagree": 0}, "mean_difference": 0.075, "mean_absolute_difference_as_percent_of_the_mean_size": 9.6, "mean_absolute_difference_in_changes_between_members_as_percent_of_their_mean_size": 7.4}, "RPBE against r²SCAN+rVV10": {"on_each_member's_sign": {"agree": 2, "disagree": 0}, "on_each_pair's_order": {"agree": 1, "disagree": 0}, "mean_difference": 0.475, "mean_absolute_difference_as_percent_of_the_mean_size": 60.9, "mean_absolute_difference_in_changes_between_members_as_percent_of_their_mean_size": 66.2}}}, {"quantity": "the reaction energy, in eV", "methods_and_checks": ["Plane-wave PAW DFT on slabs in the DFT code, with no zero-point terms. A learned potential proposed the structures, r²SCAN+rVV10 converged them, and any other method is a single point on those. Where 17 saddles from the same search were set against experiments, mostly for small molecules on silicon and metals, r²SCAN+rVV10's energy from the gas was off by 0.38 eV on average (70% of their mean size), and too low in 16. Against seven measured activation energies of eliminations from silanes, halodisilanes and germanes in the gas, r²SCAN+rVV10 with zero-point terms was off by 0.18 eV on average (8%), and missed our mark on the changes between like reactions (0.28 eV off, or about 100% of their mean size). On those molecules ωB97M-V (7%) and CCSD(T) (5%) met our marks. The highest step of one atom's removal didn't predict the measured activation energies of eight whole etches of Si and SiO₂, and missed our mark. Three of those, all by halogens or their atoms, had a stage for which no path to a stable product was found, and the other five were off by 0.8 eV on average (about 80%). RPBE has no dispersion term, so can put a state that dispersion binds, as it does a large adsorbed molecule, far too high. The methods' agreement is therefore also counted without it. A value “on a cluster” is a hybrid's on the slab, corrected to the named method on a cluster that is cut from it, and so isn't independent of that hybrid's. A relay comes back unchanged, so it can't change this energy. Any differences here only show which forms of the surface and the product each case's search found."], "members": [{"member": "H₂O", "note": "Its own record lists a doubt. Its layer is crowded, and the value includes that strain or its relief.", "r²SCAN+rVV10": -1.73, "CCSD(T) on a cluster": -1.68, "HSE06-D3(BJ)": -1.56, "rev-vdW-DF2": -1.58, "RPBE": -1.66, "ωB97M-V": -1.64}, {"member": "none", "note": "Its own record lists a doubt. Its layer is crowded, and the value includes that strain or its relief.", "r²SCAN+rVV10": -1.73, "CCSD(T) on a cluster": -1.68, "HSE06-D3(BJ)": -1.56, "rev-vdW-DF2": -1.58, "RPBE": -1.66, "ωB97M-V": -1.64}], "agreement": {"margin": 0.03, "all methods but CCSD(T) on a cluster and RPBE": {"on_each_member's_sign": {"agree": 2, "disagree": 0}, "on_each_pair's_order": {"agree": 0, "disagree": 0, "too_close_to_tell": 1}}, "all methods": {"on_each_member's_sign": {"agree": 2, "disagree": 0}, "on_each_pair's_order": {"agree": 0, "disagree": 0, "too_close_to_tell": 1}}, "HSE06-D3(BJ) against r²SCAN+rVV10": {"on_each_member's_sign": {"agree": 2, "disagree": 0}, "on_each_pair's_order": {"agree": 0, "disagree": 0, "too_close_to_tell": 1}, "mean_difference": 0.17, "mean_absolute_difference_as_percent_of_the_mean_size": 9.8, "mean_absolute_difference_in_changes_between_members_as_percent_of_their_mean_size": null}, "rev-vdW-DF2 against r²SCAN+rVV10": {"on_each_member's_sign": {"agree": 2, "disagree": 0}, "on_each_pair's_order": {"agree": 0, "disagree": 0, "too_close_to_tell": 1}, "mean_difference": 0.15, "mean_absolute_difference_as_percent_of_the_mean_size": 8.7, "mean_absolute_difference_in_changes_between_members_as_percent_of_their_mean_size": null}, "ωB97M-V against r²SCAN+rVV10": {"on_each_member's_sign": {"agree": 2, "disagree": 0}, "on_each_pair's_order": {"agree": 0, "disagree": 0, "too_close_to_tell": 1}, "mean_difference": 0.09, "mean_absolute_difference_as_percent_of_the_mean_size": 5.2, "mean_absolute_difference_in_changes_between_members_as_percent_of_their_mean_size": null}, "CCSD(T) on a cluster against r²SCAN+rVV10": {"on_each_member's_sign": {"agree": 2, "disagree": 0}, "on_each_pair's_order": {"agree": 0, "disagree": 0, "too_close_to_tell": 1}, "mean_difference": 0.05, "mean_absolute_difference_as_percent_of_the_mean_size": 2.9, "mean_absolute_difference_in_changes_between_members_as_percent_of_their_mean_size": null}, "RPBE against r²SCAN+rVV10": {"on_each_member's_sign": {"agree": 2, "disagree": 0}, "on_each_pair's_order": {"agree": 0, "disagree": 0, "too_close_to_tell": 1}, "mean_difference": 0.07, "mean_absolute_difference_as_percent_of_the_mean_size": 4.0, "mean_absolute_difference_in_changes_between_members_as_percent_of_their_mean_size": null}}}]}